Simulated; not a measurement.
{"formula": "Pt3CrTe8", "space_group": "C2/m", "property": "magnetic ground state among collinear orders", "method": {"name": "r²SCAN+rVV10", "program": "dft", "known_error": "On metals of V to Ni other than oxides and halides in our tests, it told rightly whether a magnet has a net moment or is an antiferromagnet in 82 of 96, made strong magnets' net moments 14% too large on average, and gave moments to 13 of 22 that have no magnetic order. Its competing phases and elements may have used any of our builds. Put on one zero, their energies agreed within 0.13 meV per atom in nine of ten, but about one magnetic run in fifty ended in another state."}, "notes": ["The moments are spins alone, and a site's is that within a sphere whose radius is about 0.4 of its atom's shortest bond.", "A label such as Te1 counts that element's sites, in the structure's order.", "The values with spin–orbit coupling rest on a further run, with no atom moved and the spins started along c. All the others leave it out.", "Plain r²SCAN's moments in the antiferromagnetic metals that we tested were about right where the measured ones are large, but 1 to 2 μB too high where those are about 2 μB or less. Plain r²SCAN also gives moments, small or large, to many metals that have no magnetic order."], "caution": "Some of these results are doubtful; see the notes after them.", "values": {"magnetic_order": "antiferromagnetic", "kind_of_order_is_decided_in_this_method": true, "net_moment_μB_per_formula_unit": 0.0, "site_moments_μB": {"Cr": [3.03, -3.03], "Te1": [0.08, -0.08], "Te3": [0.05, -0.05]}, "with_spin_orbit": {"sizes_of_spin_moments_μB": {"Cr": 3.03}}, "without_it_on_the_same_k_points": {"sizes_of_spin_moments_μB": {"Cr": 3.03}}, "list_of_orders": [{"order": "the ground state's order (spins opposed in all of the Cr–Cr pairs at 6.79 Å and all at 8.04 Å)", "energy_meV_per_magnetic_atom": -33}, {"order": "spins opposed in half of the Cr–Cr pairs at 6.79 Å and half at 8.04 Å", "energy_meV_per_magnetic_atom": -31}, {"order": "spins opposed in none of the Cr–Cr pairs at 6.79 Å and all at 8.04 Å", "energy_meV_per_magnetic_atom": -28}, {"order": "spins opposed in all of the Cr–Cr pairs at 6.79 Å and none at 8.04 Å", "energy_meV_per_magnetic_atom": -13.8}, {"order": "parallel spins", "energy_meV_per_magnetic_atom": 0}]}, "structure": {"cell": {"a": 10.961, "b": 8.033, "c": 8.848, "beta": 128.17}, "sites": [["Pt", "2a", 0, 0, 0], ["Pt", "4f", 0.25, 0.25, 0.5], ["Cr", "2b", 0, 0.5, 0], ["Te", "4i", 0.2069, 0, 0.6664], ["Te", "4i", 0.2899, 0, 0.3335], ["Te", "8j", 0.0443, 0.2488, 0.8322]], "relaxed_in": "r²SCAN+rVV10", "starting_structure": "a calculated one from the Alexandria database"}, "ground_state": {"method": "r²SCAN+rVV10", "program": "dft", "energy_above_hull_meV_per_atom": 2}, "notes_on_the_results": {"notes": ["By their coarse meshes of k-points, the list's energies can be several meV off.", "Spins are opposed in all of the Cr–Cr pairs at 6.79 Å and in 2/3 at 8.03 Å. The spins form alternating (100) layers, 4.3 Å apart. With its spins parallel, the net moment is 2.89 μB per formula unit, which counts the spin outside the spheres too.", "This is the lowest state found from five collinear starts. The list's distances and energies, per Cr, are from rougher runs with fewer k-points, on the structure relaxed from parallel spins. With the two compared states relaxed and with the full k-points, this state lies 34 meV per Cr below parallel spins."]}}